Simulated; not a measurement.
{"formula": "NdGaO3", "space_group": "Pnma", "property": "sound speeds, the Debye temperature, and rough estimates of the thermal conductivity", "method": {"name": "Christoffel's equation for sound, starting from the crystal as relaxed in revTPSS", "program": "VASP 6.6.1", "run_in": "revTPSS", "by_quantity": ["Debye temperature, longitudinal speed of sound, transverse speed of sound: revTPSS, from the elastic constants"], "in_general": "The elastic constants, from strained cells in the ground state's own method, give the speeds and the Debye temperature. Cahill's model gives the conductivity of a glass, and Slack's formula a rough one for the crystal, with no scattering calculated and the anharmonicity guessed from Poisson's ratio. In our test on 51 measured crystals, with r²SCAN's elastic constants, Slack's was typically off by a factor of 2.6, either way. The ground state's own program gives the stresses. Our own scripts fit the elastic constants to them, and apply the published formulas.", "caveats": ["Our PAW files hold the 4f electrons of Nd in the core, as those of a trivalent ion, so its 4f moments and levels are left out unless a method treats that shell by name."]}, "values": {"longitudinal_sound_speed_of_a_polycrystal_in_km/s": 6.22, "shear_sound_speed_of_a_polycrystal_in_km/s": 3.34, "Debye_mean_of_the_sound_speeds_in_km/s": 3.71, "highest_sound_speed_in_any_direction_in_km/s": 6.5, "lowest_sound_speed_in_any_direction_in_km/s": 2.96, "acoustic_impedance_of_a_polycrystal_in_MRayl": 46.4, "Debye_temperature_from_the_elastic_constants_in_K": 487, "least_lattice_thermal_conductivity_at_300_K_by_Cahill's_model_in_W/(m_K)": 1.17, "lattice_thermal_conductivity_at_300_K_by_Slack's_formula_in_W/(m_K)": 6.2}, "structure": {"cell": {"a": 5.54, "b": 7.747, "c": 5.442}, "sites": [["Nd", "4c", 0.0469, 0.25, 0.4882], ["Ga", "4a", 0, 0, 0], ["O", "4c", 0.482, 0.25, 0.5821], ["O", "8d", 0.2099, 0.5442, 0.7106]], "relaxed_in": "revTPSS", "starting_structure": "a measured one from the Crystallography Open Database"}, "notes_on_the_results": {"notes": ["Sound, from the elastic constants by VASP's revTPSS: in a polycrystal 6.22 km/s lengthwise and 3.34 in shear, from a bulk modulus of 178 GPa, a shear modulus of 82.9 GPa and a density of 7.45 g/cm³. Its acoustic impedance is 46.4 MRayl.", "The three waves' speeds in km/s are 5.63, 3.81 and 3.21 along a; 6.19, 3.81 and 3.58 along b; 6.35, 3.58 and 3.21 along c. Over all directions they range from 2.96 to 6.50.", "Debye temperature: 487 K, from a mean speed of 3.71 km/s, which is over the single crystal's directions and weights the slowest waves most.", "Cahill's model gives 1.17 W/(m K) at 300 K for the conductivity that its lattice would have as a glass, which is roughly the least that it could have.", "Slack's formula gives 6.2 W/(m K) at 300 K, for 20 atoms in the primitive cell and a Grüneisen parameter of 1.76, which is only guessed from Poisson's ratio, 0.30. No scattering of phonons was calculated."]}, "run_times": {"this_calculation": ["The learned potential PET-OMat, finite-difference Hessian to precondition DFT's relaxation, 7 runs (20 atoms): 12 to 15 s each on 4 vCPUs (AMD EPYC), summing to 1.7 min.", "VASP, revTPSS relaxation in a fixed cell for the elastic constants, 7 runs (20 atoms, 90 k-points): from 3.1 min (2 steps) to 9.1 min (3 steps) on 16 vCPUs, summing to 50 min.", "Together these used 13 vCPU-hours."]}}